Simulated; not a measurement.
{"case": "Sn in place of Si at the interface of NiSi(010) on Si(001)", "method": "The results below are calculated by density functional theory, and not measured. Each follows the name of its functional. The learned potential PET-MAD relaxed 207 starting structures. From its lowest, r²SCAN in our DFT code (PAW, 500 eV, Gaussian smearing of 0.1 eV) relaxed 17 to 0.02 eV/Å on a shifted 3×3 k-mesh, and gave the listed sites' values on 6×6. The slab has a dipole correction. Its two ends are held, at the distance that PET-MAD's relaxation or else the clean cell gave, unless r²SCAN's stress across it was over 0.3 GPa and so reset that. HSE06, also in our DFT code, ran on the whole cell at r²SCAN's structures. Its value is its difference from r²SCAN on 4×4, added to r²SCAN's. Taking that on 3×3 instead moves the energies and shifts that are given by up to 0.01 eV. For 4 of HSE06's sites our DFT code warned that a state with a gap or unpaired electrons might lie lower, which wasn't pursued. Band edges are the bulk crystal's in the same functional, placed in the cell by the potential at its atoms. For the lower density, only each region's lowest site, and any undistorted rival of a distorted one, were relaxed again by r²SCAN in a wider cell, with spin where they had it and values on 3×3. The meshes leave a change of under about 0.03 eV between the densities unresolved. A site has spin only where a moment is given. Nothing has spin–orbit coupling.", "check_against_measurements": "This method failed its check against measurements: r²SCAN missed 14 segregation and partition energies at silicides and germanides by 0.46 eV (root mean square), against 0.28 eV for guessing zero, though nearly all of those rest on one study each and about half weren't at equilibrium. Its shifts at the lowest site missed 22 measured changes in the effective barrier, mostly at unknown densities of dopant, by 0.26 eV, against 0.29 eV for guessing no change, and had the right sign for only 11 of the 15 that were 0.1 eV or more. No measurement tested the segregation energy from the semiconductor's interior, which site is lowest, the barriers themselves, or any value in HSE06 or at the lower density.", "numerical_checks": "In 24 cases at contacts, r²SCAN single points in VASP came within 0.08 eV of our DFT code's for one segregation energy each and any shift, and a finer k-mesh moved those by up to 0.04 eV. A longer search found no lower site for that energy but for a form of Se in Si that only a dense sheet can take. A slab thinner by a fifth moved four dopants' energies at one contact by up to 0.07 eV from the semiconductor's interior and 0.13 eV from the metal's.", "limits": "This is one ordered interface at 0 K, with one dopant atom in each cell. It has no steps, dislocations, vacancies, clusters or second phases, which can dominate a real sample, and nothing tests whether so much of the dopant would dissolve.", "interface": "Calculated figures here are r²SCAN's, unless another method is named. NiSi (MnP type, space group Pnma, with a = 5.11, b = 3.35 and c = 5.57 Å before straining) is laid with its (010) face on Si(001), and its [0 0 1] direction along the semiconductor's [1 0 0]. The semiconductor has r²SCAN's own lattice, and the contact is strained to fit it, by −2.2% along that direction and +6.6% across it. This orientation was picked because it fits a small cell, and needn't be the one in which a real film grows. The Si ends in a plane of 4 Si. The next plane has 2 Si, and the one over it 4 Ni and 4 Si. At the interface, 2 Si lie off the contact's own sites, and are counted with it. The bonds from the semiconductor to the contact, up to 1.2 times the sum of the covalent radii, are 6 Si–Ni of 2.38 to 2.42 Å and 4 Si–Si of 2.37 to 2.39 Å. The slab has 29 Å of the semiconductor under 16 Å of the contact. The contact's far face is held on the strained crystal's sites, and is bare. Hydrogen closes every bond of the semiconductor's far face. The learned potential PET-MAD searched over where each crystal ends and how the two lie, with single atoms of Ni and Si added or removed, and r²SCAN relaxed 10 of its lowest structures. The lowest of those was taken. Short anneals with that potential then found no lower arrangement of the same atoms. The search may have missed a lower structure, and kept only abrupt ones, so any mixing or further reaction of the two crystals is left out. The structure wasn't compared with a measured one.", "definitions": "The segregation energy is that of the cell with Sn on the lowest site found at the interface, less that with it on the lowest found in one side's interior, both in place of Si. It is negative where the dopant prefers the interface, which reaches from about 3.8 Å under the boundary to 4.1 Å over it. The boundary is the height at which Si, below, meets NiSi. The energies in sites count from that lowest site at the interface. Every cell is neutral and has one dopant, so in an interior too the dopants form a sheet. Its carriers can pass to the other side, 1 to 2 nm away, so that reference isn't a bulk crystal's at a set Fermi level. The shift is the doped cell's barrier for electrons less the clean cell's, from the electrostatic potential at the deep atoms of each side, so that it includes any band bending in the first 1 to 2 nm. The barrier for holes changes by as much the other way. A barrier lies between the Fermi level and a band edge of bulk Si, and is negative where the Fermi level is in that band. Sn was also tried in place of Ni or as an interstitial, with DFT only where the potential put that near the lowest. Sites that replace different atoms are compared at the chemical potentials that the crystals Si and NiSi set.", "dopant_density_in_1e14_per_cm2": 1.69, "segregation_energy_eV": {"from the interior of Si": {"r2SCAN": -0.43, "HSE06": -0.45}, "from the interior of NiSi": {"r2SCAN": -0.86, "HSE06": -0.81}}, "electron_barrier_shift_eV": {"r2SCAN": -0.05, "HSE06": -0.05}, "lowest_site_at_the_interface": {"relaxed_in": "r2SCAN", "place": "the first atomic layer of Si", "sort": "in place of Si", "height_over_the_boundary_A": -0.4, "neighbours": "1 Ni at 2.56 Å and 3 Si at 2.57 to 2.62 Å", "replaces_atom": 81}, "partition_energy_eV": {"inside NiSi less inside Si": {"r2SCAN": 0.43, "HSE06": 0.37}}, "barriers_eV": {"r2SCAN": {"clean": {"for electrons": 0.51, "for holes": 0.27}, "doped": {"for electrons": 0.46, "for holes": 0.32}}, "HSE06": {"clean": {"for electrons": 0.69, "for holes": 0.46}, "doped": {"for electrons": 0.64, "for holes": 0.51}}}, "at_a_lower_density_in_r2SCAN": {"dopant_density_in_1e14_per_cm2": 0.84, "segregation_energy_eV": {"from the interior of Si": -0.39, "from the interior of NiSi": -0.9}, "electron_barrier_shift_eV": -0.03, "neighbours_at_the_interface": "1 Ni at 2.57 Å and 3 Si at 2.57 to 2.63 Å"}, "sites": [{"relaxed_in": "r2SCAN", "place": "the interior of Si", "sort": "in place of Si", "height_over_the_boundary_A": -15.3, "neighbours": "4 Si at 2.52 Å", "replaces_atom": 43, "counts_as_the_interface": false, "energy_eV": {"r2SCAN": 0.43, "HSE06": 0.45}}, {"relaxed_in": "r2SCAN", "place": "the seventh atomic layer of Si", "sort": "in place of Si", "height_over_the_boundary_A": -8.5, "neighbours": "4 Si at 2.52 to 2.53 Å", "replaces_atom": 57, "counts_as_the_interface": false, "energy_eV": {"r2SCAN": 0.42}}, {"relaxed_in": "r2SCAN", "place": "the third atomic layer of Si", "sort": "in place of Si", "height_over_the_boundary_A": -3.1, "neighbours": "4 Si at 2.52 to 2.55 Å", "replaces_atom": 84, "counts_as_the_interface": true, "energy_eV": {"r2SCAN": 0.32, "HSE06": 0.34}, "electron_barrier_shift_eV": {"r2SCAN": -0.05, "HSE06": -0.05}}, {"relaxed_in": "r2SCAN", "place": "the second atomic layer of Si", "sort": "in place of Si", "height_over_the_boundary_A": -1.8, "neighbours": "4 Si at 2.53 to 2.61 Å", "replaces_atom": 80, "counts_as_the_interface": true, "energy_eV": {"r2SCAN": 0.28}, "electron_barrier_shift_eV": {"r2SCAN": -0.05}}, {"relaxed_in": "r2SCAN", "place": "the second atomic layer of Si", "sort": "in place of Si", "height_over_the_boundary_A": -1.7, "neighbours": "4 Si at 2.54 to 2.60 Å", "replaces_atom": 85, "counts_as_the_interface": true, "energy_eV": {"r2SCAN": 0.25}, "electron_barrier_shift_eV": {"r2SCAN": -0.04}}, {"relaxed_in": "r2SCAN", "place": "the first atomic layer of Si", "sort": "in place of Si", "height_over_the_boundary_A": -0.5, "neighbours": "3 Si at 2.56 to 2.59 Å and 2 Ni at 2.58 to 2.69 Å", "replaces_atom": 86, "counts_as_the_interface": true, "energy_eV": {"r2SCAN": 0.2}, "electron_barrier_shift_eV": {"r2SCAN": -0.03}}, {"relaxed_in": "r2SCAN", "place": "the first atomic layer of Si", "sort": "in place of Si", "height_over_the_boundary_A": -0.4, "neighbours": "1 Ni at 2.56 Å and 3 Si at 2.57 to 2.62 Å", "replaces_atom": 81, "counts_as_the_interface": true, "energy_eV": {"r2SCAN": 0.0, "HSE06": 0.0}, "electron_barrier_shift_eV": {"r2SCAN": -0.05, "HSE06": -0.05}}, {"relaxed_in": "r2SCAN", "place": "the interior of NiSi", "sort": "in place of Si", "height_over_the_boundary_A": 8.1, "neighbours": "6 Ni at 2.48 to 2.55 Å and 2 Si at 2.84 Å", "replaces_atom": 138, "counts_as_the_interface": false, "energy_eV": {"r2SCAN": 0.86, "HSE06": 0.81}}, {"relaxed_in": "r2SCAN", "place": "the interior of NiSi", "sort": "in place of Si", "height_over_the_boundary_A": 8.1, "neighbours": "6 Ni at 2.47 to 2.55 Å and 1 Si at 2.84 Å", "replaces_atom": 135, "counts_as_the_interface": false, "energy_eV": {"r2SCAN": 0.89}}], "change_in_an_electrons_potential_energy": {"about": "In r²SCAN, with the dopant on that lowest site: the median over the other atoms in slices of 4 Å, against the deep atoms of Si.", "height_over_the_boundary_A": [-29, -26, -22, -18, -14, -10, -6, -2, 2, 6, 10, 14, 16], "eV": [0.0, 0.0, 0.0, 0.0, 0.0, 0.0, -0.01, -0.01, 0.05, 0.05, 0.05, 0.05, 0.05]}, "structures": {"about": "Cartesian positions in Å, both relaxed in r²SCAN. The doped one has the lowest site at the interface, and began from PET-MAD's relaxed structure. Atoms count from 1.", "cell": [[7.6993, 0.0, 0.0], [0.0, 7.6993, 0.0], [0.0, 0.0, 59.3897]], "boundary_z": 36.74, "held_atoms": [1, 2, 9, 10, 17, 18, 25, 26, 33, 34, 35, 36, 37, 38, 39, 40, 147, 148, 149, 150, 151, 152, 153, 154, 171, 172, 173, 174, 175, 176, 177, 178], "clean": ["Si 3.556 3.858 7.799", "Si 3.904 5.784 9.083", "Si 5.825 1.932 10.444", "Si 5.786 3.856 11.804", "Si 0.011 0.006 13.166", "Si 0.012 1.930 14.528", "Si 1.937 5.778 15.891", "Si 1.935 0.003 17.253", "Si 3.557 0.009 7.796", "Si 3.905 1.933 9.083", "Si 5.825 5.782 10.444", "Si 5.786 0.007 11.805", "Si 0.011 3.855 13.166", "Si 0.012 5.779 14.528", "Si 1.937 1.929 15.890", "Si 1.935 3.853 17.253", "Si 7.407 3.858 7.796", "Si 0.055 5.782 9.083", "Si 1.975 1.932 10.444", "Si 1.937 3.856 11.805", "Si 3.861 0.006 13.166", "Si 3.862 1.930 14.528", "Si 5.786 5.778 15.890", "Si 5.784 0.003 17.253", "Si 7.406 0.008 7.799", "Si 0.055 1.934 9.083", "Si 1.975 5.782 10.444", "Si 1.936 0.007 11.805", "Si 3.861 3.855 13.166", "Si 3.862 5.780 14.528", "Si 5.786 1.929 15.891", "Si 5.784 3.853 17.253", "H 2.082 3.857 7.602", "H 4.118 3.859 6.424", "H 2.084 0.009 7.591", "H 4.127 0.008 6.425", "H 0.279 3.859 6.425", "H 5.935 3.858 7.588", "H 5.932 0.008 7.600", "H 0.270 0.008 6.425", "Si 3.859 3.852 18.615", "Si 3.857 5.776 19.977", "Si 5.782 1.925 21.340", "Si 5.781 3.850 22.701", "Si 0.006 -0.002 24.063", "Si 0.001 1.922 25.426", "Si 1.928 5.769 26.794", "Si 1.928 0.003 28.147", "Si 3.855 3.844 29.509", "Si 3.859 0.002 18.615", "Si 3.858 1.926 19.977", "Si 5.782 5.775 21.338", "Si 5.780 -0.001 22.702", "Si 0.005 3.848 24.064", "Si 0.007 5.772 25.425", "Si 1.929 1.922 26.781", "Si 1.926 3.838 28.152", "Si 3.848 -0.007 29.513", "Si 0.009 3.852 18.615", "Si 0.008 5.776 19.977", "Si 1.932 1.925 21.338", "Si 1.931 3.848 22.702", "Si 3.855 -0.002 24.064", "Si 3.857 1.923 25.425", "Si 5.779 5.772 26.781", "Si 5.776 7.688 28.152", "Si -0.002 3.842 29.513", "Si 0.010 0.002 18.615", "Si 0.008 1.926 19.977", "Si 1.932 5.774 21.340", "Si 1.931 0.001 22.701", "Si 3.856 3.848 24.063", "Si 3.851 5.772 25.426", "Si 5.778 1.919 26.794", "Si 5.778 3.852 28.147", "Si 0.005 -0.005 29.509", "Si 3.829 5.765 30.875", "Si 5.771 1.904 32.279", "Si 5.777 3.892 33.576", "Si 0.016 0.007 34.948", "Si 7.343 1.905 36.366", "Si 3.870 1.921 30.871", "Si 5.776 5.771 32.189", "Si 5.762 7.633 33.616", "Si 7.671 3.826 34.983", "Si 0.278 5.784 36.328", "Ni 5.711 1.511 38.063", "Ni 5.641 5.404 40.013", "Ni 7.067 2.993 39.952", "Ni 7.149 6.713 38.418", "Si 4.907 7.123 38.496", "Si 7.265 0.743 39.878", "Si 0.269 5.192 39.936", "Si 5.413 3.681 38.493", "Ni 5.702 1.501 41.604", "Ni 5.645 5.414 43.167", "Ni 7.077 2.988 43.218", "Ni 7.123 6.811 41.546", "Si 4.842 7.041 41.595", "Si 7.313 0.703 43.198", "Si 0.212 5.178 43.202", "Si 5.453 3.766 41.587", "Si 5.757 5.413 37.058", "Si 7.679 1.916 30.875", "Si 1.922 5.754 32.279", "Si 1.927 0.042 33.577", "Si 3.866 3.857 34.947", "Si 3.494 5.755 36.365", "Si 0.021 5.770 30.871", "Si 1.927 1.921 32.189", "Si 1.912 3.784 33.616", "Si 3.821 7.676 34.983", "Si 4.127 1.934 36.328", "Ni 1.861 5.361 38.063", "Ni 1.791 1.555 40.013", "Ni 3.217 6.843 39.952", "Ni 3.299 2.863 38.418", "Si 1.058 3.274 38.496", "Si 3.416 4.592 39.878", "Si 4.119 1.342 39.936", "Si 1.563 7.531 38.493", "Ni 1.852 5.351 41.604", "Ni 1.795 1.564 43.167", "Ni 3.227 6.838 43.218", "Ni 3.274 2.961 41.546", "Si 0.992 3.191 41.595", "Si 3.464 4.552 43.198", "Si 4.061 1.329 43.202", "Si 1.604 7.615 41.587", "Si 1.907 1.563 37.058", "Ni 1.836 5.368 44.813", "Ni 1.794 1.559 46.457", "Ni 3.224 6.838 46.417", "Ni 3.272 2.939 44.824", "Si 1.011 3.174 44.820", "Si 3.465 4.565 46.432", "Si 4.068 1.321 46.430", "Si 1.603 7.654 44.816", "Ni 1.843 5.353 48.039", "Ni 1.795 1.554 49.633", "Ni 3.222 6.834 49.646", "Ni 3.274 2.944 48.051", "Si 0.991 3.185 48.040", "Si 3.461 4.565 49.681", "Si 4.069 1.315 49.676", "Si 1.602 7.620 48.042", "Ni 1.846 5.352 51.273", "Ni 1.801 1.547 52.890", "Ni 3.231 6.826 52.890", "Ni 3.276 2.932 51.273", "Si 1.002 3.167 51.273", "Si 3.466 4.553 52.890", "Si 4.075 1.312 52.890", "Si 1.611 7.626 51.273", "Ni 5.685 1.518 44.813", "Ni 5.644 5.409 46.457", "Ni 7.074 2.988 46.417", "Ni 7.122 6.789 44.824", "Si 4.860 7.024 44.820", "Si 7.315 0.715 46.432", "Si 0.219 5.170 46.430", "Si 5.453 3.804 44.816", "Ni 5.693 1.503 48.039", "Ni 5.645 5.404 49.633", "Ni 7.072 2.984 49.646", "Ni 7.124 6.794 48.051", "Si 4.840 7.035 48.040", "Si 7.311 0.716 49.681", "Si 0.220 5.164 49.676", "Si 5.452 3.770 48.042", "Ni 5.695 1.502 51.273", "Ni 5.651 5.397 52.890", "Ni 7.080 2.977 52.890", "Ni 7.125 6.782 51.273", "Si 4.851 7.017 51.273", "Si 7.315 0.703 52.890", "Si 0.225 5.162 52.890", "Si 5.460 3.776 51.273"], "doped": ["Si 3.556 3.858 7.674", "Si 3.904 5.784 8.958", "Si 5.825 1.932 10.318", "Si 5.788 3.856 11.679", "Si 0.014 0.005 13.040", "Si 0.016 1.930 14.402", "Si 1.941 5.778 15.764", "Si 1.940 0.004 17.126", "Si 3.557 0.009 7.672", "Si 3.905 1.933 8.958", "Si 5.825 5.782 10.318", "Si 5.788 0.006 11.679", "Si 0.014 3.855 13.040", "Si 0.016 5.779 14.402", "Si 1.941 1.929 15.763", "Si 1.941 3.853 17.126", "Si 7.407 3.858 7.671", "Si 0.055 5.782 8.958", "Si 1.976 1.932 10.318", "Si 1.939 3.856 11.679", "Si 3.863 0.005 13.040", "Si 3.866 1.930 14.402", "Si 5.791 5.778 15.764", "Si 5.791 0.004 17.126", "Si 7.406 0.008 7.674", "Si 0.055 1.934 8.958", "Si 1.975 5.781 10.318", "Si 1.938 0.007 11.679", "Si 3.863 3.855 13.041", "Si 3.866 5.780 14.402", "Si 5.791 1.929 15.764", "Si 5.791 3.853 17.126", "H 2.082 3.857 7.477", "H 4.118 3.859 6.300", "H 2.084 0.009 7.466", "H 4.127 0.008 6.300", "H 0.279 3.859 6.301", "H 5.935 3.858 7.463", "H 5.932 0.008 7.475", "H 0.270 0.008 6.300", "Si 3.866 3.851 18.488", "Si 3.865 5.776 19.848", "Si 5.790 1.925 21.215", "Si 5.789 3.853 22.574", "Si 0.016 -0.004 23.934", "Si 0.012 1.923 25.289", "Si 1.940 5.771 26.673", "Si 1.935 0.012 28.020", "Si 3.869 3.832 29.372", "Si 3.865 0.003 18.488", "Si 3.866 1.927 19.851", "Si 5.789 5.775 21.210", "Si 5.789 -0.002 22.575", "Si 0.015 3.852 23.934", "Si 0.019 5.774 25.301", "Si 1.934 1.924 26.647", "Si 1.936 3.833 28.024", "Si 3.861 0.012 29.375", "Si 0.016 3.852 18.489", "Si 0.016 5.776 19.850", "Si 1.941 1.926 21.213", "Si 1.942 3.850 22.575", "Si 3.866 -0.002 23.939", "Si 3.868 1.924 25.300", "Si 5.792 5.773 26.661", "Si 5.794 7.695 28.026", "Si 0.015 3.842 29.397", "Si 0.016 0.003 18.489", "Si 0.016 1.927 19.852", "Si 1.942 5.775 21.212", "Si 1.942 0.000 22.574", "Si 3.866 3.850 23.939", "Si 3.863 5.773 25.305", "Si 5.796 1.921 26.662", "Si 5.797 3.848 28.021", "Si 0.019 -0.002 29.395", "Si 3.837 5.770 30.699", "Si 5.793 1.910 32.181", "Si 5.765 3.926 33.452", "Si 0.052 -0.131 34.765", "Sn 7.215 1.926 36.232", "Si 3.890 1.924 30.763", "Si 5.755 5.775 32.031", "Si 5.768 7.608 33.489", "Si 7.699 3.992 34.789", "Si 0.305 5.795 36.292", "Ni 5.577 1.490 38.156", "Ni 5.657 5.402 40.016", "Ni 7.080 2.993 39.937", "Ni 7.129 6.714 38.389", "Si 4.867 7.077 38.488", "Si 7.238 0.738 39.863", "Si 0.281 5.204 39.913", "Si 5.434 3.700 38.482", "Ni 5.699 1.496 41.611", "Ni 5.640 5.411 43.161", "Ni 7.075 2.987 43.218", "Ni 7.120 6.814 41.545", "Si 4.835 7.035 41.589", "Si 7.312 0.700 43.200", "Si 0.208 5.179 43.200", "Si 5.456 3.760 41.583", "Si 5.773 5.408 37.006", "Si 7.697 1.918 30.768", "Si 1.968 5.759 32.134", "Si 1.984 0.025 33.458", "Si 3.884 3.855 34.883", "Si 3.519 5.755 36.299", "Si 0.035 5.771 30.758", "Si 1.946 1.923 32.087", "Si 1.962 3.808 33.492", "Si 3.855 7.671 34.907", "Si 4.116 1.923 36.287", "Ni 1.894 5.374 38.015", "Ni 1.775 1.562 39.986", "Ni 3.192 6.827 39.958", "Ni 3.332 2.876 38.427", "Si 1.091 3.300 38.481", "Si 3.428 4.591 39.887", "Si 4.088 1.321 39.965", "Si 1.540 7.522 38.495", "Ni 1.842 5.351 41.598", "Ni 1.792 1.563 43.170", "Ni 3.221 6.836 43.213", "Ni 3.268 2.956 41.539", "Si 0.988 3.189 41.591", "Si 3.455 4.549 43.193", "Si 4.055 1.327 43.202", "Si 1.592 7.622 41.581", "Si 1.954 1.568 37.106", "Ni 1.833 5.367 44.814", "Ni 1.792 1.558 46.457", "Ni 3.222 6.836 46.419", "Ni 3.270 2.938 44.824", "Si 1.008 3.175 44.819", "Si 3.462 4.563 46.432", "Si 4.066 1.319 46.429", "Si 1.601 7.651 44.818", "Ni 1.841 5.352 48.040", "Ni 1.794 1.554 49.633", "Ni 3.222 6.834 49.646", "Ni 3.272 2.944 48.051", "Si 0.987 3.184 48.039", "Si 3.460 4.565 49.680", "Si 4.069 1.315 49.676", "Si 1.601 7.620 48.042", "Ni 1.846 5.352 51.273", "Ni 1.801 1.547 52.890", "Ni 3.231 6.826 52.890", "Ni 3.276 2.932 51.273", "Si 1.002 3.167 51.273", "Si 3.466 4.553 52.890", "Si 4.075 1.312 52.890", "Si 1.611 7.626 51.273", "Ni 5.681 1.517 44.809", "Ni 5.641 5.406 46.457", "Ni 7.071 2.988 46.413", "Ni 7.116 6.787 44.823", "Si 4.854 7.020 44.817", "Si 7.311 0.715 46.429", "Si 0.217 5.169 46.429", "Si 5.449 3.805 44.812", "Ni 5.692 1.503 48.038", "Ni 5.644 5.403 49.633", "Ni 7.071 2.983 49.648", "Ni 7.122 6.794 48.050", "Si 4.839 7.034 48.040", "Si 7.309 0.715 49.681", "Si 0.219 5.164 49.677", "Si 5.451 3.769 48.043", "Ni 5.695 1.502 51.273", "Ni 5.651 5.397 52.890", "Ni 7.080 2.977 52.890", "Ni 7.125 6.782 51.273", "Si 4.851 7.017 51.273", "Si 7.315 0.703 52.890", "Si 0.225 5.162 52.890", "Si 5.460 3.776 51.273"]}, "run_times": ["r²SCAN relaxation in our DFT code, 21 runs (178 to 356 atoms): 198 to 435 s each on 16 vCPUs (AMD EPYC, Intel Xeon).", "search of the dopant's sites with the learned potential PET-MAD (178 atoms): 470 s on 16 vCPUs (Intel Xeon).", "r²SCAN single point in our DFT code, 23 runs (178 atoms): 136 to 677 s each on 16 vCPUs (AMD EPYC).", "HSE06 single point in our DFT code, 5 runs (178 atoms): 428 to 995 s each on 60 vCPUs (AMD EPYC, Intel Xeon).", "HSE06 single point in our DFT code, 5 runs (178 atoms): 344 to 530 s each on 32 vCPUs (AMD EPYC).", "r²SCAN relaxation in our DFT code, 4 runs (356 atoms): 251 to 758 s each on 32 vCPUs (AMD EPYC).", "r²SCAN single point in our DFT code, 4 runs (356 atoms): 265 to 362 s each on 32 vCPUs (AMD EPYC).", "r²SCAN band edges of a bulk crystal in our DFT code, 2 runs (2 atoms): 5 s each on 16 vCPUs (AMD EPYC).", "HSE06 band edges of a bulk crystal in our DFT code (2 atoms): 7 s on 16 vCPUs (AMD EPYC)."]}